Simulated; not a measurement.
{"formula": "Sn2SeS", "space_group": "R3m", "property": "relaxed structure and formation energy", "method": {"name": "r²SCAN+rVV10", "program": "dft", "known_error": "On layered crystals in our tests, it missed measured formation enthalpies by 0.08 eV per atom and volumes by 1.9% on average. Its competing phases and elements may have used any of our builds. Put on one zero, their energies agreed within 0.13 meV per atom in nine of ten, but about one magnetic run in fifty ended in another state."}, "notes": ["The values with spin–orbit coupling rest on a further run, with no atom moved. All the others leave it out.", "The hull is built from a list of measured and predicted phases of these elements, in the same method. Most of those were relaxed by a learned potential and then loosely by DFT, which in a few left the potential's cell as it was.", "A label such as Sn1 counts that element's sites, in the structure's order.", "The formation energy is relative to grey Sn, trigonal Se and orthorhombic S₈."], "caution": "Some of these results are doubtful; see the notes after them.", "structure": {"cell": {"a": 3.949, "c": 24.777}, "sites": [["Sn", "3a", 0, 0, 0], ["Sn", "3a", 0, 0, 0.1752], ["Se", "3a", 0, 0, 0.396], ["S", "3a", 0, 0, 0.5654]], "relaxed_in": "r²SCAN+rVV10", "before_relaxation": {"source": "a calculated one from the Alexandria database", "space_group": "R3m", "cell": {"a": 4.073, "c": 23.413}, "sites": [["Sn", "3a", 0, 0, 0], ["Sn", "3a", 0, 0, 0.1764], ["Se", "3a", 0, 0, 0.4003], ["S", "3a", 0, 0, 0.5712]]}}, "values": {"formation_energy_eV_per_atom": -0.393, "energy_above_hull_meV_per_atom": 107, "cohesive_energy_eV_per_atom": 3.57, "band_gap_eV": 0.0, "states_at_fermi_level_per_eV_per_atom": 0.03, "unenhanced_sommerfeld_coefficient_mJ_per_K2_per_mol_of_atoms": 0.08, "density_g_per_cm3": 5.19, "volume_Å3_per_atom": 27.88, "magnetic_order": "none", "formation_energy_with_spin_orbit_eV_per_atom": -0.384, "band_gap_with_spin_orbit_eV": 0.0, "states_at_fermi_level_with_spin_orbit_per_eV_per_atom": 0.04, "dimensions_of_bonding": 2, "is_polar": true, "nearest_neighbours_Å": {"Sn–S": 2.68, "Sn–Se": 2.76}, "neighbours": {"Sn1": "3 Se at 2.76 Å [SnSe₃ trigonal pyramid]", "Sn2": "3 S at 2.68 Å [SnS₃ trigonal pyramid]", "Se": "3 Sn at 2.76 Å", "S": "3 Sn at 2.68 Å"}, "shortest_distances_of_other_pairs_Å": {"Sn–Sn": 3.95}, "lowest_mixture_of_other_formulas": [{"formula": "SnS", "space_group": "Pnma", "share_of_atoms": 0.5, "formation_energy_eV_per_atom": -0.522, "structure_is_from": "the Materials Project"}, {"formula": "SnSe", "space_group": "Pnma", "share_of_atoms": 0.5, "formation_energy_eV_per_atom": -0.478, "structure_is_from": "the Materials Project"}], "energy_above_that_mixture_meV_per_atom": 107}, "notes_on_the_results": {"notes": ["DFT reaches this structure both by itself and after a learned potential has taken the relaxation's first steps. No distortion of lower symmetry was looked for, except any that an order of spins or orbitals brings, so the crystal may be unstable against one.", "The states at the Fermi level are averaged over about 0.1 eV. Its bands overlap so little that this average may be what gives it most of them, so they and the Sommerfeld coefficient are only rough.", "Through its 3 Se, Sn1 shares corners with 6 Sn (Sn–Se–Sn 91°). Through its 3 S, Sn2 shares corners with 6 Sn (Sn–S–Sn 95°).", "The strongest bonds, judged by their lengths, form layers, and the shortest contact between those is Sn–S at 3.39 Å.", "Another structure of this formula, one from the Materials Project in space group Pmc2_1, lies 101 meV per atom below the crystal. That structure has a formation energy of −0.495 eV per atom and 26.0 Å³ per atom, and is listed with 8 atoms in its primitive cell. On its own mesh of k-points, that structure's gap is 0.8 eV in r²SCAN+rVV10 (a full calculation, which looks between those k-points, may find it up to 1 eV narrower, or closed).", "No moments survive from a start with parallel spins.", "Any gap is under 0.05 eV, as the valence and conduction bands touch or nearly do. They are at most 0.03 eV apart.", "With spin–orbit coupling it has no gap, as the valence and conduction bands overlap by at least 0.07 eV.", "Its bands, in r²SCAN+rVV10, touch or overlap only slightly, and that functional can close a real gap."]}, "run_times": {"relaxation_and_ground_state": ["The learned potential PET-MAD, first guess at the structure, which DFT may not use (4 atoms): 11 s on 4 vCPUs (AMD EPYC).", "r²SCAN+rVV10 single point, 4 runs (4 atoms, 100 k-points): from 5 s to 10 s (both of those: spin-polarised) on 4 vCPUs, summing to 27 s.", "r²SCAN+rVV10 relaxation, 4 runs (4 atoms): from 7 s (100 k-points, 2 steps) to 24 s (432 k-points, 7 steps) on 4 vCPUs, summing to 66 s.", "r²SCAN+rVV10 single point with band energies, 4 runs (4 atoms, 242 k-points): from 5 s (bands at 42 k-points) to 10 s (bands at 26 k-points) on 4 vCPUs, summing to 32 s.", "r²SCAN+rVV10 single point with band energies (4 atoms, 242 k-points, bands at 743 k-points): 17 s on 16 vCPUs (Intel Xeon).", "r²SCAN+rVV10 single point with density of states (4 atoms, 1,350 k-points): 37 s on 4 vCPUs (Intel Xeon).", "r²SCAN+rVV10+SOC single point with density of states (4 atoms, 1,350 k-points): 68 s on 16 vCPUs (Intel Xeon).", "r²SCAN+rVV10+SOC single point with band energies (4 atoms, 1,350 k-points, bands at 12 k-points): 8 s on 16 vCPUs (AMD EPYC).", "Together these used 36 vCPU-minutes."]}}